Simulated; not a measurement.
{"step": "AlH(CH3)2* + TiCl4* → AlH(CH3)2Cl* + TiCl3*", "face": "Al₃Ti(110)", "about": "Part of a network of reactions for the thermal atomic layer deposition of Al3Ti on itself. The slab was cut from the crystal at rev-vdW-DF2's lattice (a = 3.833, c = 8.610 Å), and is 8.1 Å thick, with its lowest 57% of atoms held and Al outermost. In rev-vdW-DF2 it had the lowest surface energy of 23 endings of 9 low-index faces that aren't polar, each in its smallest cell, at chemical potentials midway between those of the film's equilibria with its two neighbouring solids. In rev-vdW-DF2's tests of this slab with Cl, CO and an adatom, a finer k-mesh than the energies' moved an energy of adsorption by up to 0.03 eV (1.9%), a wider cell (where the site was the same) by 0.007 eV (0.5%), and more held layers by 0.07 eV (4.5%), where the percentages are of those energies' mean size.", "method": "Plane-wave PAW DFT in our DFT code. rev-vdW-DF2 made the structures and vibrations, from starts that learned potentials proposed, and r²SCAN+rVV10, optB88-vdW and RPBE are single points on those structures. optB88-vdW is close kin to rev-vdW-DF2, so their agreement shows little, and RPBE has no dispersion, so it binds large fragments too weakly. A star marks what is adsorbed. Each fragment is alone in its cell on a clean face, where a film that grows is crowded and rough. Energies are electronic, with no zero-point energy unless they say so. The slab is Al66Ti18, with its lowest 48 atoms held, in a cell of 1.40 nm² by 25 Å, with a dipole correction. Its k-mesh is 2×2 shifted for structures and 3×3 shifted for energies, which are extrapolated from a Gaussian smearing of 0.2 eV. Each energy had a search for lower electronic states. rev-vdW-DF2's also tested for a magnet, and the other methods have spin only where it found one. Wavenumbers are with the slab held still, so by the reduced mass the stretch of a bond to one of its atoms is too low, by up to about half where that atom is much the lighter. Reactants and products are each at their lowest found, and apart, from runs that aren't among those timed here. For a metal complex that any cycle doses, a whole silane, H2, O2, O3 and N2O, that is only among the forms in which it lands from the gas. Atoms count as bonded within 1.22 times the sum of their covalent radii plus 0.1 Å, and hollows of different stacking aren't told apart.", "search": "The learned potential PET-MAD began 18 scans and 40 guesses with the bonds half made, and refined the lowest, which it also tried at 24 other places. Another learned potential climbed from 32 copies of the lowest tops. DFT tried 2 of the lowest paths, and a lower one may exist. Moves between sites and conformers are taken to be faster than the step. One calculator jumped between all these structures, which is the likely cause of any warning on its trajectory's energy.", "known_errors": ["Against 15 barriers of small molecules on Ru, Rh, Ir and NiAl, derived from measurements (three are those of functionals that match molecular beams, one of them RPBE), the mean absolute error was 0.41 eV (46% of the mean size) in rev-vdW-DF2, 0.50 (55%) in r²SCAN+rVV10, 0.35 (39%) in optB88-vdW and 0.16 (18%) in RPBE. On average rev-vdW-DF2 put the 7 from the gas 0.56 eV (77%) too low, the 5 splittings on the surface 0.29 eV (31%) too low and the 3 recombinations 0.28 eV (22%) too high. In rev-vdW-DF2, 29 differences between them of over 0.2 eV (0.87 on average) were 58% off, and 86% had the right sign. So rev-vdW-DF2 missed our pass mark (0.2 eV and 25%, with differences under 50% off and 85% right in sign). RPBE met it. Trends between faces are barely tested. No measured case had a halogen, a precursor or a large ligand, or was on Mo or a silicide.", "In all 26 whole reactions that were checked against tabulated enthalpies (of metal halides, carbonyls and RuO₄), all four methods put the way from the gaseous precursor to the film too far uphill, by a mean 1.6 to 1.9 eV a molecule (47% to 57% of the mean size). Their spread doesn't show this error, and how it's shared among the steps is unknown.", "A random 162 steps were searched again on PET-MAD alone, about three times as hard and from another seed. In rev-vdW-DF2 its top was over 0.1 eV lower (about 14% of a typical barrier) in 24, and that much higher in 11. Only 10 of the lower ones were converged saddles that lead to the products, and those were at most 0.5 eV lower.", "As a test of the program alone, VASP made r²SCAN+rVV10 single points on the same structures for 1099 steps of smaller fragments without spin. Its barriers differed from our DFT code's by a mean 0.004 eV (0.6% of their mean size), and by at most 0.03."], "outcome": "The top is a saddle that was converged on DFT's forces, with a negative curvature along its mode. DFT relaxations from its two sides gave the structures before and after it. Those could stop at 0.05 eV/Å, so either may be a shelf and no true minimum.", "top_above_the_reactants_eV": {"rev-vdW-DF2": 0.48, "r²SCAN+rVV10": 0.5, "optB88-vdW": 0.44, "RPBE": 0.59, "range": "0.15 eV, 30% of their mean size (0.06 eV without RPBE)"}, "reaction_energy_eV": {"rev-vdW-DF2": 0.29, "r²SCAN+rVV10": 0.2, "optB88-vdW": 0.29, "RPBE": 0.3, "range": "0.10 eV, 37% of their mean size (0.09 eV without RPBE)", "signs": "agree"}, "rates": {"about": "By transition-state theory, at kT/h over the highest in free energy of the top and the two sides, with no tunnelling, diffusion or count of equivalent paths. Where two fragments meet, a constant is per site, and is to be multiplied by both coverages. The adsorbate's atoms vibrate harmonically on a rigid slab, with imaginary modes and those under 50 cm⁻¹ raised to that, which understates the entropy of what is loosely bound.", "°C": [200, 300, 400], "forward": {"rev-vdW-DF2_zero_point_change_to_the_top_eV": -0.03, "rev-vdW-DF2_prefactor_over_the_top_at_300_°C_per_s": "2.2e+13", "log10_rate_constant_per_s": {"rev-vdW-DF2": [8.5, 9.4, 10.0], "r²SCAN+rVV10": [8.2, 9.2, 9.8], "optB88-vdW": [8.9, 9.7, 10.3], "RPBE": [7.2, 8.4, 9.1], "range": [1.7, 1.3, 1.2], "range_without_RPBE": [0.7, 0.5, 0.5]}}, "backward": {"rev-vdW-DF2_zero_point_change_to_the_top_eV": 0.0, "rev-vdW-DF2_prefactor_over_the_top_at_300_°C_per_s": "7.3e+12", "log10_rate_constant_per_s": {"rev-vdW-DF2": [10.8, 11.2, 11.5], "r²SCAN+rVV10": [9.6, 10.2, 10.6], "optB88-vdW": [11.2, 11.5, 11.7], "RPBE": [9.7, 10.3, 10.7], "range": [1.6, 1.3, 1.1], "range_without_RPBE": [1.6, 1.3, 1.1]}}}, "in_rev-vdW-DF2": {"apart": {"AlH(CH3)2*": "Al to 2 Al and 1 Ti; C to 1 Al; H to 1 Al", "TiCl4*": "Ti to 4 Al and 1 Ti; Cl to 1 Al (×4)", "AlH(CH3)2Cl*": "Al to 2 Al and 1 Ti; C to 1 Al; Cl to 1 Al; H to 1 Al and 1 Ti", "TiCl3*": "Ti to 4 Al and 1 Ti; Cl to 1 Al (×3)"}, "along_the_path": {"before": {"eV_against_the_top_on_the_structures_mesh": -0.42, "parting_Ti11–Cl12_Å": 2.46, "forming_Al1–Cl12_Å": 3.5, "bonded": "Al to 2 Al and 1 Ti; H to 1 Ti; Ti to 4 Al and 1 Ti; Cl to 1 Al (×4)"}, "top": {"eV_against_the_top_on_the_structures_mesh": 0.0, "parting_Ti11–Cl12_Å": 3.65, "forming_Al1–Cl12_Å": 2.98, "bonded": "Al to 2 Al and 1 Ti; H to 1 Ti; Ti to 4 Al and 1 Ti; Cl to 2 Al; Cl to 1 Al (×3)"}, "after": {"eV_against_the_top_on_the_structures_mesh": -0.18, "parting_Ti11–Cl12_Å": 4.82, "forming_Al1–Cl12_Å": 2.4, "bonded": "Al to 2 Al and 1 Ti; H to 1 Al and 1 Ti; Ti to 4 Al and 1 Ti; Cl to 1 Al (×4)"}}, "at_the_top": {"bonds_to_the_slab_Å": {"Al1–Al(s)": [2.88, 2.94], "Al1–Ti(s)": [3.06], "H10–Ti(s)": [1.79], "Ti11–Ti(s)": [2.69], "Ti11–Al(s)": [2.87, 2.92, 2.99, 3.02], "Cl12–Al(s)": [2.35, 2.77], "Cl13–Al(s)": [2.4], "Cl14–Al(s)": [2.44], "Cl15–Al(s)": [2.4]}, "own_bonds_Å": {"Al1–C2": 1.98, "Al1–C6": 1.98, "Al1–H10": 1.76, "Ti11–Cl13": 2.41, "Ti11–Cl14": 2.35, "Ti11–Cl15": 2.4}, "bader_charge_e": -2.23, "bader_charges_e": {"Al1": 1.97, "C2": -0.72, "C6": -0.72, "Ti11": 1.18, "Cl12": -0.83, "Cl13": -0.76, "Cl14": -0.72, "Cl15": -0.74}, "work_function_eV": {"clean": 4.3, "with_it": 4.59}, "d_band_centre_of_the_bonded_atoms_when_clean_eV": 1.23, "moment_of_the_cell_μB": 0.45, "largest_move_of_a_slab_atom_Å": 0.17, "wavenumbers_cm-1": "55i 52 58 65 72 93 95 98 110 127 130 135 141 147 151 157 166 167 177 194 214 279 283 303 341 546 580 592 640 653 706 954 1165 1172 1384 1390 1391 1399 1629 2914 2916 2983 2987 2999 3005", "structure_Å": "Al1 0.00 0.00 1.82; C2 1.66 -0.14 2.88; H3 2.58 0.16 2.35; H4 1.55 0.53 3.75; H5 1.81 -1.16 3.27; C6 -1.70 -0.15 2.83; H7 -1.56 0.41 3.76; H8 -1.93 -1.19 3.10; H9 -2.57 0.26 2.31; H10 0.26 1.10 0.46; Ti11 2.82 4.87 1.47; Cl12 -0.22 2.95 2.13; Cl13 3.89 2.95 2.45; Cl14 1.11 6.21 2.36; Cl15 4.50 6.32 2.36; Ti(s) 0.07 0.47 -1.21; Al(s) -1.34 -1.76 -0.02; Al(s) 1.47 -1.76 -0.02; Ti(s) 2.77 4.79 -1.22; Al(s) 1.43 2.67 -0.08; Al(s) 4.17 6.97 0.07; Al(s) 4.16 2.57 0.10; Al(s) 1.37 6.96 0.04; Al(s) -1.38 2.74 0.09"}}, "doubts": ["Some of these results are doubtful; see the notes after them."], "notes_on_the_results": {"doubts": ["TiCl3* has a moment in r²SCAN+rVV10 that differs from rev-vdW-DF2's by over 2 μB, so that energy may include the slab's own magnetism.", "The top has a moment in r²SCAN+rVV10 that differs from rev-vdW-DF2's by over 2 μB, so that energy may include the slab's own magnetism.", "The top had the program's warning on its electronic state: unconfirmed state."]}, "run_times": ["a search for a fragment's poses with the learned potential PET-MAD (94 atoms): 1,845 s on 16 vCPUs (Intel Xeon).", "a search for a step's saddles with the learned potential PET-MAD (99 atoms): 1,576 s on 16 vCPUs (AMD EPYC).", "rev-vdW-DF2 search for a saddle and its ends in our DFT code, with the learned potential PET-MAD choosing the steps (99 atoms): 975 s on 16 vCPUs (AMD EPYC).", "rev-vdW-DF2 relaxation of a slab in our DFT code (84 atoms): 22 s on 16 vCPUs (AMD EPYC).", "rev-vdW-DF2 single point on a slab in our DFT code, with a search for lower electronic states, 3 runs (84 to 99 atoms): 16 to 228 s each on 16 vCPUs (AMD EPYC).", "r²SCAN+rVV10 single point on a slab in our DFT code, with a search for lower electronic states, 2 runs (84 to 99 atoms): 87 to 923 s each on 16 vCPUs (AMD EPYC).", "optB88-vdW single point on a slab in our DFT code, with a search for lower electronic states, 2 runs (84 to 99 atoms): 23 to 394 s each on 16 vCPUs (AMD EPYC, Intel Xeon).", "RPBE single point on a slab in our DFT code, with a search for lower electronic states, 2 runs (84 to 99 atoms): 21 to 110 s each on 16 vCPUs (AMD EPYC).", "searches for saddles and their ends with a learned potential, and not DFT (99 atoms): 31 s on one shared H100.", "rev-vdW-DF2 force constants of an adsorbate by finite differences in our DFT code, 3 runs (99 atoms): 477 to 863 s each on 16 vCPUs (AMD EPYC)."]}